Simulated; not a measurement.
{"step": "Hf(NH3)Br* → Hf(HBr)(NH2)*", "face": "HfN(100)", "about": "Part of a network of reactions for the thermal atomic layer deposition of HfN on itself. The slab was cut from the crystal at rev-vdW-DF2's lattice (a = 4.529 Å), and is 6.9 Å thick, with its lowest 50% of atoms held and Hf and N outermost. In rev-vdW-DF2 it had the lowest surface energy of 6 endings with the film's own formula, of 6 low-index faces that aren't polar, each in its smallest cell. In rev-vdW-DF2's tests of this slab with Cl, CO and an adatom, a finer k-mesh than the energies' moved an energy of adsorption by up to 0.02 eV (1.1%), a wider cell (where the site was the same) by 0.01 eV (0.6%), and more held layers by 0.07 eV (3.0%), where the percentages are of those energies' mean size. Its low work function can bring the program's warning of density in the vacuum, but 7.5 Å more vacuum moved the energies of NH₃, NH₂ and Br by at most 0.001 eV (0.1% of their binding). Vibrations are taken on a rigid slab, so by the reduced mass the stretch of a bond to one of its N, other than H's, can be a quarter or more too low.", "method": "Plane-wave PAW DFT in our DFT code. rev-vdW-DF2 made the structures and vibrations, from starts that learned potentials proposed, and r²SCAN+rVV10, optB88-vdW and RPBE are single points on those structures. optB88-vdW is close kin to rev-vdW-DF2, so their agreement shows little, and RPBE has no dispersion, so it binds large fragments too weakly. A star marks what is adsorbed. Each fragment is alone in its cell on a clean face, where a film that grows is crowded and rough. Energies are electronic, with no zero-point energy unless they say so. The slab is Hf40N40, with its lowest 40 atoms held, in a cell of 1.03 nm² by 25 Å, with a dipole correction. Its k-mesh is 2×2 shifted for structures and 3×3 for energies, which are extrapolated from a Gaussian smearing of 0.2 eV. Each energy had a search for lower electronic states. rev-vdW-DF2's also tested for a magnet, and the other methods have spin only where it found one. Wavenumbers are with the slab held still, so by the reduced mass the stretch of a bond to one of its atoms is too low, by up to about half where that atom is much the lighter. Reactants and products are each at their lowest found, and apart, from runs that aren't among those timed here. Atoms count as bonded within 1.22 times the sum of their covalent radii plus 0.1 Å, and hollows of different stacking aren't told apart.", "search": "The learned potential PET-MAD began 36 scans and 80 guesses with the bonds half made, and refined the lowest, which it also tried at 24 other places. Another learned potential climbed from 32 copies of the lowest tops. DFT tried 1 of the lowest paths, and a lower one may exist. Moves between sites and conformers are taken to be faster than the step. One calculator jumped between all these structures, which is the likely cause of any warning on its trajectory's energy.", "known_errors": ["Against 15 barriers of small molecules on Ru, Rh, Ir and NiAl, derived from measurements (three are those of functionals that match molecular beams, one of them RPBE), the mean absolute error was 0.41 eV (46% of the mean size) in rev-vdW-DF2, 0.50 (55%) in r²SCAN+rVV10, 0.35 (39%) in optB88-vdW and 0.16 (18%) in RPBE. On average rev-vdW-DF2 put the 7 from the gas 0.56 eV (77%) too low, the 5 splittings on the surface 0.29 eV (31%) too low and the 3 recombinations 0.28 eV (22%) too high. In rev-vdW-DF2, 29 differences between them of over 0.2 eV (0.87 on average) were 58% off, and 86% had the right sign. So rev-vdW-DF2 missed our pass mark (0.2 eV and 25%, with differences under 50% off and 85% right in sign). RPBE met it. Trends between faces are barely tested. No measured case had a halogen, a precursor or a large ligand, or was on Mo or a silicide.", "In all 26 whole reactions that were checked against tabulated enthalpies (of metal halides, carbonyls and RuO₄), all four methods put the way from the gaseous precursor to the film too far uphill, by a mean 1.6 to 1.9 eV a molecule (47% to 57% of the mean size). Their spread doesn't show this error, and how it's shared among the steps is unknown.", "A random 162 steps were searched again on PET-MAD alone, about three times as hard and from another seed. In rev-vdW-DF2 its top was over 0.1 eV lower (about 14% of a typical barrier) in 24, and that much higher in 11. Only 10 of the lower ones were converged saddles that lead to the products, and those were at most 0.5 eV lower.", "As a test of the program alone, VASP made r²SCAN+rVV10 single points on the same structures for 1099 steps of smaller fragments without spin. Its barriers differed from our DFT code's by a mean 0.004 eV (0.6% of their mean size), and by at most 0.03."], "outcome": "On the lowest proposed path DFT couldn't converge this step's saddle, so the barrier is only an estimate, which may be too high or too low. The top is no stationary point: DFT relaxed it with its reacting coordinates held where PET-MAD's path was highest, and with springs on any other bond within the adsorbate that was about to part. ", "in_rev-vdW-DF2": {"apart": {"Hf(NH3)Br*": "Hf to 4 Hf and 1 N; Br to 1 Hf"}, "at_the_top": {"bonds_to_the_slab_Å": {"Hf1–N(s)": [2.1], "Hf1–Hf(s)": [3.09, 3.1, 3.11, 3.11], "N3–Hf(s)": [2.31]}, "own_bonds_Å": {"Hf1–Br2": 2.77, "Hf1–N3": 2.17, "Br2–H4": 1.46, "N3–H5": 1.03, "N3–H6": 1.03}, "bader_charge_e": -0.0, "bader_charges_e": {"Hf1": 0.86, "Br2": -0.25, "N3": -1.33, "H4": 0.06, "H5": 0.33, "H6": 0.33}, "work_function_eV": {"clean": 2.87, "with_it": 2.88}, "d_band_centre_of_the_bonded_atoms_when_clean_eV": 1.44, "moment_of_the_cell_μB": 0.92, "largest_move_of_a_slab_atom_Å": 0.15, "structure_Å": "Hf1 0.00 0.00 2.04; Br2 0.06 -0.04 4.81; N3 -1.92 0.96 2.31; H4 -1.25 0.59 4.94; H5 -2.67 0.40 2.75; H6 -1.92 1.89 2.75; Hf(s) 1.02 2.08 -0.04; Hf(s) 2.04 -1.02 -0.06; Hf(s) -2.08 1.05 0.01; Hf(s) -1.06 -2.05 -0.04; N(s) -0.03 0.02 -0.06"}}, "notes": ["Hf(HBr)(NH2)* has no energy, as it relaxed to Hf(NH2)Br* + H*."], "run_times": ["a search for a fragment's poses with the learned potential PET-MAD (86 atoms): 510 s on 16 vCPUs (AMD EPYC).", "a search for a step's saddles with the learned potential PET-MAD (86 atoms): 3,477 s on 16 vCPUs (Intel Xeon).", "rev-vdW-DF2 search for a saddle and its ends in our DFT code, with the learned potential PET-MAD choosing the steps (86 atoms): 5,237 s on 16 vCPUs (Intel Xeon).", "rev-vdW-DF2 relaxation of a slab in our DFT code (80 atoms): 41 s on 16 vCPUs (AMD EPYC).", "rev-vdW-DF2 single point on a slab in our DFT code, with a search for lower electronic states, 3 runs (80 to 86 atoms): 50 to 792 s each on 16 vCPUs (AMD EPYC, Intel Xeon).", "r²SCAN+rVV10 single point on a slab in our DFT code, with a search for lower electronic states, 2 runs (80 to 86 atoms): 185 to 3,043 s each on 16 vCPUs (AMD EPYC, Intel Xeon).", "optB88-vdW single point on a slab in our DFT code, with a search for lower electronic states, 2 runs (80 to 86 atoms): 68 to 1,238 s each on 16 vCPUs (AMD EPYC, Intel Xeon).", "RPBE single point on a slab in our DFT code, with a search for lower electronic states, 2 runs (80 to 86 atoms): 60 to 998 s each on 16 vCPUs (AMD EPYC, Intel Xeon).", "searches for saddles and their ends with a learned potential, and not DFT (86 atoms): 36 s on one shared H100.", "rev-vdW-DF2 force constants of an adsorbate by finite differences in our DFT code (86 atoms): 1,062 s on 16 vCPUs (AMD EPYC)."]}